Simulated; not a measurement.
{"formula": "KCoCrSe3", "space_group": "P2_1/m", "property": "effective masses", "method": {"name": "r²SCAN without spin–orbit coupling or phonons, as the bare bands' conductivity masses, averaged over each edge's carriers at 300 K", "program": "The DFT code and BoltzTraP2 26.3.1"}, "notes": ["A carrier's mass is the harmonic mean over directions.", "The distance to the next band is the least at one k-point, among the states within 0.1 eV of the edge.", "The moments are held in their order, which a real crystal may have lost at 300 K. Another order, even of nearly the same energy, can halve or double a heavy mass.", "Values are capped at 50 mₑ. A heavier mass is only rough, and the interpolation's noise can make it far too light.", "The remaining notes are on the crystal's structure and ground state.", "r²SCAN's large moments can open a gap in a chalcogenide or pnictide of Fe, Co or Ni that is really a metal, as FeSe is, though a real gap may also be over twice as wide.", "r²SCAN can choose the wrong magnetic order, or give one to a crystal that really has none."], "caution": "Some of these results are doubtful; see the notes after them.", "structure": {"cell": {"a": 8.58, "b": 3.831, "c": 9.462, "beta": 111.3}, "sites": [["K", "2e", 0.2173, 0.25, 0.2418], ["Co", "2e", 0.0781, 0.25, 0.6038], ["Cr", "2e", 0.6694, 0.25, 0.1414], ["Se", "2e", 0.1299, 0.25, 0.8655], ["Se", "2e", 0.5285, 0.25, 0.858], ["Se", "2e", 0.7803, 0.25, 0.449]], "relaxed_in": "r²SCAN", "starting_structure": "a calculated one from the Alexandria database"}, "values": {"electron_mass_mₑ": 3.4, "electron_masses_by_direction_mₑ": {"along b": 1.2, "at 3° from the normal to the ab plane": 23, "at 3° from a": "over 50"}, "electron_density_of_states_mass_mₑ": 5.8, "effective_density_of_conduction_states_at_300_K_per_cm3": 3.5e+20, "distance_to_the_next_conduction_band_of_its_spin_eV": 0.0, "hole_mass_mₑ": 0.9, "hole_masses_by_direction_mₑ": {"along b": 0.38, "along [101]": 1.4, "at 6° from [10−1]": "over 50"}, "hole_density_of_states_mass_mₑ": 1.8, "effective_density_of_valence_states_at_300_K_per_cm3": 6e+19, "distance_to_the_next_valence_band_of_its_spin_eV": 0.03}, "ground_state": {"method": "r²SCAN", "program": "dft", "energy_above_hull_meV_per_atom": 4, "magnetic_order": "antiferromagnetic"}, "notes_on_the_results": {"notes": ["Electrons: 1.22 mₑ along b, 22.6 at 3° from the normal to the ab plane and 89 at 3° from a, with a harmonic mean of 3.42. Their density-of-states mass, with all bands and valleys, is 5.82 mₑ. Two bands of one spin meet at the edge, to within 5 meV.", "Holes: 0.38 mₑ along b, 1.43 along [101] and 58 at 6° from [10−1], with a harmonic mean of 0.90. Their density-of-states mass, with all bands and valleys, is 1.80 mₑ. At the edge's own wavevector, the next band of its spin lies 0.22 eV lower. Among the states within 0.1 eV of the edge, that vertical distance falls to about 0.03 eV.", "The gap of these bands, 0.54 eV, is well under HSE06's, 1.63, but HSE06 can overstate the gaps of such compounds, so either may be the nearer.", "The real crystal may be a metal, without these band edges.", "The magnetic cell is twice as large as the crystal's primitive cell. That folds the bands, so the next band can be the same one, brought from another wavevector."], "on_the_method": {"known_error": "We have no test on magnets or on bands as narrow as its electrons', whose masses depend strongly on the functional, and whose real carriers often hop as small polarons."}}, "run_times": {"this_property": ["r²SCAN single point with band energies, 5 runs (24 atoms, 168 k-points, spin-polarised): from 80 s (bands at 35 k-points) to 6.3 min (bands at 320 k-points) on 16 vCPUs, summing to 16 min.", "BoltzTraP2, band interpolation and Boltzmann transport (24 atoms, 20 bands, 414 irreducible k-points): 7 s on 4 vCPUs (AMD EPYC).", "Together these used 4.2 vCPU-hours."]}}